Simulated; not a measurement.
{"formula": "U3ScSb5", "space_group": "P6_3/mcm", "property": "optical response and colour of a metal", "method": {"name": "r²SCAN+rVV10", "program": "dft", "known_error": "In our tests on 21 metals, its reflectance near 633 nm missed the measured one by 4 percentage points in the median, but by 19 to 28 in copper, TiN and AuAl₂, and in an earlier test by 38 in VN."}, "notes": ["The spectrum is that of independent particles, without local fields or spin–orbit coupling. The free electrons' damping isn't calculated, but taken as 0.1 eV. The transitions between bands are smeared by 0.1 eV, and their lifetimes, which would smooth peaks and dips, are left out.", "A reflectance is a flat surface's at normal incidence, and the colour is that of its mirror reflection in daylight. They and ε are means over polarisations. The film is free-standing and has that mean ε, and the sunlight is AM1.5G. The sphere is far smaller than the wavelength, and a value for a range is a mean over photon energy.", "The lowest plasmon is taken as the first energy at which ε₁ rises through zero with an ε₂ under 2, or under 5 if that zero is sharp. The strongest peak of energy loss can lie far higher. Over 8 eV ε₁ often grazes zero, so the plasmon can be many eV wide, and another zero could have counted. Its energy hasn't been tested against measurement.", "The remaining notes are on the crystal's structure and ground state.", "A partly filled 5f shell has several states in r²SCAN, and a calculation can end in one that is up to 0.1 eV per atom above the lowest, with another gap and another ranking of the magnetic orders. In our tests, r²SCAN's volumes for metals with moments on uranium ran from 4% too small to 7% too large.", "DFT can miss strong correlation in the 5f bands of uranium, so the real states at the Fermi level may be quite different.", "r²SCAN+rVV10 can give a metal moments that are too large, or that the real one lacks, and can choose the wrong order."], "caution": "The crystal's structure or ground state is in some doubt; see the notes after the results.", "values": {"unscreened_plasma_energy_of_free_electrons_eV": 2.6, "least_unscreened_plasma_energy_over_polarisations_eV": 1.58, "polarisation_of_plasmon_and_onset": "along c", "lowest_plasmon_eV": 15.97, "interband_onset_eV": null, "reflectance_percent": {"450 nm": 49, "550 nm": 52, "633 nm": 51, "650 nm": 51}, "permittivity_at_633_nm": {"ε1": 7.8, "ε2": 22}, "interband_ε2": {"0.5 eV": 37, "0.75 eV": 26, "1 eV": 23, "1.25 eV": 22, "1.5 eV": 20, "2 eV": 22, "3 eV": 15, "5 eV": 12}, "colour_CIELAB": {"L*": 77, "a*": -1, "b*": 3, "C*": 3}, "sunlight_absorbed_by_an_opaque_piece_percent": 48, "daylight_through_a_10_nm_film_percent": 21, "width_of_hyperbolic_range_eV": 0.0, "absorption_of_a_small_sphere_in_water_um2_per_um3": {"400 to 700 nm": 13, "700 to 1350 nm": 4.4}, "mean_interband_ε2_from_800_to_2500_nm": 24}, "structure": {"cell": {"a": 9.294, "c": 6.244}, "sites": [["U", "6g", 0.3865, 0, 0.25], ["Sc", "2b", 0, 0, 0], ["Sb", "4d", "1/3", "2/3", 0], ["Sb", "6g", 0.7334, 0, 0.25]], "relaxed_in": "r²SCAN+rVV10", "starting_structure": "a measured one from the Crystallography Open Database"}, "ground_state": {"method": "r²SCAN+rVV10", "program": "dft", "energy_above_hull_meV_per_atom": 0, "magnetic_order": "ferromagnetic", "kind_of_order_is_decided_in_this_method": false}, "notes_on_the_results": {"notes": ["The free electrons' plasma energy is 2.60 eV (1.6 across c and 3.9 along c). The plasmon is given for light polarised along c, where the crystal conducts best. That polarisation's ε₁ first rises through zero at 0.94 eV, but with an ε₂ of 27 that is too damped to count as a plasmon. The lowest zero that is sharp, or has little loss, is the plasmon at 15.97 eV.", "For light polarised along c, the ε₂ of the transitions between bands is already over 1 at 0.3 eV, the lowest energy that is looked at, so no onset is given. A clear window, in which it stays under 1 just above the plasmon, is looked for only where the plasmon lies under 5 eV.", "At 633 nm, depending on the polarisation, it reflects 50% across c and 53% along c, a contrast of 3 points.", "The absorption of a small sphere of it in water has no strong, clear peak between 0.5 and 5 eV, but rises to 44 μm² per μm³ by 5 eV. The sphere's plasmon needs ε₁ near −3.5 and a small ε₂.", "From 3.49 eV to 5.00 eV, ε₁ is negative for one polarisation and positive for another, and that is the widest of several such stretches. But to count as hyperbolic it has to be larger in size than ε₂ in both, and no such range is 0.05 eV wide. Within that stretch it comes nearest at 3.78 eV, where ε is 1.6 + 13i across c and −1.6 + 14i along c.", "These are the figures of the magnetic order that is given, and can change much with that order. The plasma energy and colour can be far off if the moments are false. Correlation, which makes the electrons of a narrow f band heavier, is left out, so the real plasma energies are probably lower. r²SCAN+rVV10 misplaces the f levels of uranium, so the transitions from or to them are unreliable.", "The remaining notes are on the crystal's structure and ground state.", "The ground state's moments on uranium are the spins alone, without the orbital moments that spin–orbit coupling brings. The real moments on uranium, and their order, may be quite different, and in many such metals they vanish.", "The magnetic order is undecided, since the lowest states are too close to rank with confidence."]}, "run_times": {"this_property": ["r²SCAN+rVV10 single point with independent-particle optics (18 atoms, 288 k-points, 210 empty bands, k·p interpolation between the k-points, spin-polarised): 6.7 h on 16 vCPUs (AMD EPYC)."]}}